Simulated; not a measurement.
{"formula": "La4Co3RuO12", "space_group": "P-1", "property": "orbital make-up of the electronic states", "method": {"name": "r²SCAN+U (U = 2.3 eV on Co), with Löwdin's projections of the states", "program": "our DFT code", "known_error": "In our tests on eleven compounds of Cr to Ni, VASP's U, which acts on other orbitals than our DFT code's, gave the d states 1 to 9 points more of the valence edge, in one made the lowest empty state another band's, and moved the d states' centre up by up to 0.4 eV and the anion's p down by up to 0.6 in the five where those were compared, while another choice of orbitals often changes a share by 10 to 60% of itself."}, "notes": ["Our DFT code projects the states on free atoms' orbitals, made orthogonal by Löwdin's method, and our own script averages over energy, so counts and shares are approximate.", "A shell's centre is the mean energy of the middle 80% of its filled states, over all its element's atoms, and its marks are the means around their 10% and 90% points. Its count includes its share of the bonds, so a formally empty shell has one too.", "What a shell has below the lowest energy that is counted, as in the 2s bands of N, O and F, is left out, so its count can be short.", "Energies are from the valence-band top, and states are counted down to −12 eV. A shell may have gaps between its marks, so its centre is a mean and needn't be a level. Weight in a distant band can pull a mark far out, and the centre too.", "The U lowers the filled states of the shell that it acts on and raises the empty ones, so these figures depend on its size.", "The shares of the highest filled and the lowest empty state are means over any states that are degenerate with them. Those within 0.3 eV can differ, since a flatter band nearby can outweigh that state.", "The rest of the states lies in shells that aren't named, such as most elements' outer s, or in no orbital, as between the atoms. Most metals' empty p shells aren't projected on, so their neighbours' counts and shares take in part of that weight.", "The d shell of La is wide enough to take in part of the neighbours' states, so its weight in the filled states can be too high.", "The f shell of La is empty in the free atom, so its count is mixed in from other states, and its weight in the filled states depends much on the projection.", "The remaining notes are on the crystal's structure and ground state.", "r²SCAN+U can choose the wrong magnetic order, or give one to a crystal that really has none."], "caution": "The crystal's structure or ground state is in some doubt; see the notes after the results.", "values": {"filled_shells": {"La 5d": {"electrons_per_atom": 1.1, "centre_eV": -3.37, "lower_mark_eV": -5.5, "upper_mark_eV": -1.2}, "La 4f": {"electrons_per_atom": 0.2, "centre_eV": -2.36, "lower_mark_eV": -4.7, "upper_mark_eV": -0.8}, "Co 3d": {"electrons_per_atom": 7.1, "centre_eV": -2.75, "lower_mark_eV": -5.2, "upper_mark_eV": -0.4}, "Ru 4d": {"electrons_per_atom": 5.6, "centre_eV": -4.49, "lower_mark_eV": -6.5, "upper_mark_eV": -0.6}, "O 2p": {"electrons_per_atom": 4.9, "centre_eV": -2.96, "lower_mark_eV": -5.5, "upper_mark_eV": -0.9}}, "shares_within_0.3_eV_of_the_valence_band_top_percent": {"Co 3d": 53, "O 2p": 40, "Ru 4d": 3, "La 5d": 2, "La 4f": 1, "the rest": 2}, "shares_within_0.3_eV_of_the_conduction_band_bottom_percent": {"Ru 4d": 59, "O 2p": 29, "Co 3d": 5, "La 5d": 4, "La 4f": 1, "the rest": 2}, "shares_of_the_highest_filled_state_percent": {"O 2p": 70, "Co 3d": 25, "La 5d": 1, "La 4f": 1, "the rest": 3}, "shares_of_the_lowest_empty_state_percent": {"Ru 4d": 59, "O 2p": 24, "Co 3d": 8, "La 5d": 6, "La 4f": 1, "the rest": 3}, "other_spins_edge_below_the_valence_band_top_eV": 0.05, "other_spins_edge_above_the_conduction_band_bottom_eV": 1.23, "top_and_bottom_have_opposite_spins": true}, "structure": {"cell": {"a": 5.535, "b": 5.58, "c": 7.86, "alpha": 89.83, "beta": 89.7, "gamma": 90.24}, "sites": [["La", "2i", 0.0099, 0.4554, 0.7628], ["La", "2i", 0.4953, 0.9643, 0.7624], ["Co", "1a", 0, 0, 0], ["Co", "1b", 0, 0, 0.5], ["Co", "1e", 0.5, 0.5, 0], ["Ru", "1h", 0.5, 0.5, 0.5], ["O", "2i", 0.077, 0.9836, 0.2435], ["O", "2i", 0.2206, 0.7041, 0.542], ["O", "2i", 0.2067, 0.7206, 0.9617], ["O", "2i", 0.2784, 0.208, 0.9622], ["O", "2i", 0.2983, 0.2189, 0.5443], ["O", "2i", 0.4242, 0.4867, 0.2584]], "relaxed_in": "r²SCAN+U (U = 2.3 eV on Co)", "starting_structure": "a guess, made by putting other elements into another crystal's structure, and relaxing or resizing it with learned potentials"}, "ground_state": {"method": "r²SCAN+U", "program": "our DFT code", "energy_above_hull_meV_per_atom": 0, "magnetic_order": "ferromagnetic", "kind_of_order_is_decided_in_this_method": false}, "notes_on_the_results": {"notes": ["The remaining notes are on the crystal's structure and ground state.", "The magnetic order is undecided, since the lowest states are too close to rank with confidence.", "The gap depends on the order: in r²SCAN+U and on the same k-points, another state, with opposed spins and no net moment, has a gap that is 0.14 eV wider.", "The electrons with a U may settle in several states, and this is the lowest that a search found in this cell.", "The crystal has moments on Ru, which has no U, and in our tests on such compounds the gap in r²SCAN+U was typically a third of HSE06's.", "The ground state leaves out spin–orbit coupling, which is strong on Ru, and can change or remove the moments, and with them the order and any gap."]}, "run_times": {"this_property": ["Our DFT code, r²SCAN+U single point with density of states (20 atoms, 100 k-points, 700-point k-mesh for the density of states, spin-polarised): 4.7 min on 16 vCPUs (AMD EPYC)."]}}